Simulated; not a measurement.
{"formula": "NaI", "space_group": "Fm-3m", "property": "the elastic constants, and the bulk, shear and Young's moduli", "method": {"name": "small strains, starting from the crystal as relaxed in revPBE", "program": "our DFT code", "run_in": "revPBE", "as_run": ["Our DFT code strained the relaxed crystal, in revPBE."], "in_general": "The cell is strained slightly along each independent direction, its atoms are relaxed, and the elastic constants are read from the stresses, in the ground state's own method and magnetic order. The moduli are Hill's means for a dense polycrystal at 0 K. They say how a perfect crystal gives at first, and nothing of when it yields or breaks. Our DFT code, VASP or ABINIT gives the forces and stresses, and our own scripts fit the constants to them. Outside our DFT code they also relax the atoms, and they correct VASP's stress for its cutoff."}, "notes": ["Our DFT code strained the relaxed crystal, in revPBE."], "values": {"bulk_modulus_in_GPa": 12, "shear_modulus_in_GPa": 7, "Young's_modulus_in_GPa": 18}, "structure": {"cell": {"a": 6.683}, "sites": [["Na", "4a", 0, 0, 0], ["I", "4b", 0.5, 0.5, 0.5]], "relaxed_in": "revPBE", "starting_structure": "a measured one from the Crystallography Open Database"}, "notes_on_the_results": {"notes": ["Elastic constants in GPa (atoms relaxed under strains of about 1%): C₁₁ = 22.6, C₁₂ = 7.2, C₄₄ = 6.7.", "A polycrystal, by Hill's mean: bulk modulus 12.3 GPa, shear modulus 7.1 GPa, Young's modulus 17.9 GPa, Poisson's ratio 0.26."]}, "run_times": {"this_calculation": ["Our DFT code, revPBE relaxation in a fixed cell for the elastic constants, 2 runs (2 atoms, 6×6×6 k-mesh, 1 step): 2 s each on 4 vCPUs (Intel Xeon)."]}}